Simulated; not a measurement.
{"formula": "K2WBr4Cl2", "space_group": "C2/m", "property": "orbital make-up of the electronic states", "method": {"name": "r²SCAN+U+rVV10 (U = 3 eV on W), with Löwdin's projections of the states", "program": "our DFT code", "known_error": "In our tests on eleven compounds of Cr to Ni, VASP's U, which acts on other orbitals than our DFT code's, gave the d states 1 to 9 points more of the valence edge, in one made the lowest empty state another band's, and moved the d states' centre up by up to 0.4 eV and the anion's p down by up to 0.6 in the five where those were compared, while another choice of orbitals often changes a share by 10 to 60% of itself."}, "notes": ["Our DFT code projects the states on free atoms' orbitals, made orthogonal by Löwdin's method, and our own script averages over energy, so counts and shares are approximate.", "A shell's centre is the mean energy of the middle 80% of its filled states, over all its element's atoms, and its marks are the means around their 10% and 90% points. Its count includes its share of the bonds, so a formally empty shell has one too.", "Energies are from the valence-band top, and states are counted down to −17 eV. A shell may have gaps between its marks, so its centre is a mean and needn't be a level. Weight in a distant band can pull a mark far out, and the centre too.", "The U lowers the filled states of the shell that it acts on and raises the empty ones, so these figures depend on its size.", "The shares of the highest filled and the lowest empty state are means over any states that are degenerate with them. Those within 0.3 eV can differ, since a flatter band nearby can outweigh that state.", "The rest of the states lies in shells that aren't named, such as most elements' outer s, or in no orbital, as between the atoms. Most metals' empty p shells aren't projected on, so their neighbours' counts and shares take in part of that weight.", "These states are calculated without spin–orbit coupling, which would split Br 4p and W 5d.", "The remaining notes are on the crystal's structure and ground state.", "The magnetic orders were compared without spin–orbit coupling, which is strong on W, and can change which is lowest.", "r²SCAN+U+rVV10 can choose the wrong magnetic order, or give one to a crystal that really has none."], "caution": "The crystal's structure or ground state is in some doubt; see the notes after the results.", "structure": {"cell": {"a": 12.202, "b": 7.336, "c": 7.517, "beta": 128.8}, "sites": [["K", "4i", 0.2487, 0, 0.7727], ["W", "2a", 0, 0, 0], ["Br", "8j", 0.0319, 0.2451, 0.2723], ["Cl", "4i", 0.2456, 0, 0.1948]], "relaxed_in": "r²SCAN+U+rVV10 (U = 3 eV on W)", "starting_structure": "a calculated one, made by putting other elements into a structure from the Materials Project or the Crystallography Open Database and relaxing it with the learned potential PET-OMat"}, "values": {"filled_shells": {"K 3p": {"electrons_per_atom": 6.0, "centre_eV": -12.68, "lower_mark_eV": -12.7, "upper_mark_eV": -12.6}, "W 5d": {"electrons_per_atom": 4.3, "centre_eV": null, "lower_mark_eV": null, "upper_mark_eV": -0.3}, "Br 4p": {"electrons_per_atom": 5.5, "centre_eV": -2.02, "lower_mark_eV": -3.8, "upper_mark_eV": -0.9}, "Cl 3p": {"electrons_per_atom": 5.5, "centre_eV": -2.77, "lower_mark_eV": -4.5, "upper_mark_eV": -1.2}}, "shares_within_0.3_eV_of_the_valence_band_top_percent": {"W 5d": 41, "Br 4p": 36, "Cl 3p": 21, "the rest": 2}, "shares_within_0.3_eV_of_the_conduction_band_bottom_percent": {"W 5d": 73, "Cl 3p": 13, "Br 4p": 11, "the rest": 3}, "shares_of_the_highest_filled_state_percent": {"W 5d": 39, "Br 4p": 34, "Cl 3p": 24, "the rest": 2}, "shares_of_the_lowest_empty_state_percent": {"W 5d": 75, "Cl 3p": 12, "Br 4p": 9, "the rest": 3}}, "ground_state": {"method": "r²SCAN+U+rVV10", "program": "our DFT code", "energy_above_hull_meV_per_atom": 1, "magnetic_order": "antiferromagnetic"}, "notes_on_the_results": {"notes": ["Part of W 5d lies far down, among the s bands, which pull its lower mark down to −7.7 eV, and can pull its centre too, which comes out at −3.32 eV, so neither is given as a value.", "The highest energy at which K 3p holds most of the states is −12.59 eV, and the next band begins 7.30 eV above that.", "The remaining notes are on the crystal's structure and ground state.", "The electrons with a U may settle in several states, and this is the lowest that a search found in this cell.", "The gap in r²SCAN+U+rVV10 may be too narrow, but a U on Mo or W can also open a gap in a crystal that is really a metal."]}, "run_times": {"this_property": ["Our DFT code, r²SCAN+U+rVV10 single point with density of states (18 atoms, 48 k-points, 384-point k-mesh for the density of states, spin-polarised): 3.4 min on 16 vCPUs (Intel Xeon)."]}}